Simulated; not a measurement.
{"property": "hyperfine couplings of a paramagnetic defect, as ESR and ENDOR would see them", "host": "α-Al₂O₃", "formula": "Al2O3", "defect": "Hg on a site of Al", "symbol": "Hg_Al", "charge": 1, "spin_S": "1", "method": "Every coupling is calculated by DFT, and not measured, in the plane-wave PAW program VASP 6.6.1 (a patched build), with the tensors as in Szász, Hornos, Marsman and Gali (Phys. Rev. B 88, 075202). Each is under its method's name: the screened hybrid HSE06; DD-PBE0, an unscreened hybrid with a share of 1/ε∞ = 0.322 of exact exchange (with ε∞ from r²SCAN in our DFT code); the meta-GGA r²SCAN; or the GGA PBEsol. With less exact exchange a trapped carrier tends to spread further. The cell has 190 sites, on r²SCAN's lattice from our DFT code, with the Γ point alone, a cutoff of 400 eV and the PAW files Al_GW, Hg and O. The starting structure and the spin came from an earlier search over sites, shapes and spins, in r²SCAN and HSE06 in our DFT code. HSE06 relaxed it at that spin, aiming at forces under 0.05 eV/Å. Each method was then made self-consistent at that one structure and spin, from HSE06's orbitals. The contact term includes VASP's perturbative term for the core's polarisation at O, which VASP finds with a GGA's potential in every method. It leaves out the frozen core's polarisation at Al and Hg. No zero-field splitting is given, since this method can't give one for spins on heavier atoms or on separate anions. The calculation is scalar-relativistic, with no spin–orbit coupling, and so has no g shift and no orbital term. It has no vibrations either. Nuclear spins, moments and abundances are from EasySpin's table, after Stone (IAEA INDC(NDS)-0658 and 0650).", "lab_check": "For nuclei other than transition-metal guests' own, the method passed its check against 73 measured couplings of 45 centres: HSE06's median error in a coupling's size was 7%, with 65 within 30%. DD-PBE0's was 7%, r²SCAN's 10% and PBEsol's 19%. HSE06's median error in 16 measured quadrupole couplings' sizes was 8%, and 58 of 71 centres had the point group of their source's model. Signs weren't checked, and many of the measured values were read from abstracts or from others' tables. Another 8 measured centres have no finished calculation.", "known_error": "In tests in HSE06 on a few centres, the largest coupling of the atom with the most spin changed by up to 7% in a cell twice as large (5 centres, in SiC, AlN, Si₃N₄ and HfO₂), by up to 3% with a higher cutoff and finer grids (9 centres), and by under 1% when relaxed further (10). In the first two of those tests, weaker couplings changed by up to 11% and 6%. All of those were at the Γ point. For five more centres in smaller cells of InGaZnO₄, In₂O₃ and ZnO, three of them at a mean-value point, the higher cutoff and finer grids changed none by over 4%. In narrower gaps the spin reaches further, and the errors are larger: for Se⁺ in Si, in PBEsol, 512 sites on a mesh changed the nearest Si's coupling by about 20%, and a weaker one by over a factor of two. Each PAW file was tested on a few small radicals or free ions, against all-electron X2C in PySCF in the same functional, with the coupling's operator by our own code. Each isotope below has VASP's error in a for the worst test with s-like spin, and for the worst with pure p or d spin, whose a comes from polarisation alone, where there was such a test. Those errors are percentages of the all-electron HSE06 value, and a positive one lies on the side away from zero. With p or d spin, much of r²SCAN's and PBEsol's difference from HSE06 in a is this error in the core's treatment, so b and the atoms' spins compare the functionals more fairly. The field gradients weren't tested in that way. Quadrupole couplings of B, Zn, Ga, Ge and In may be somewhat off. Searching 47 defects again, with three times the random moves, found a state that was over 0.1 eV lower at 5 of their 154 stable charges (3%), all in oxides.", "definitions": "Couplings are for H = S·A·I, with the state's whole spin S, and include the sign of the isotope's magnetic moment. The isotropic part a is the contact term. The axial part b is half of the dipolar principal value of largest size, so an axial tensor has a + 2b along its axis and a − b across it. At g = 2, 28.0 MHz splits a line by 1 mT. Vzz is the electric field gradient's principal value of largest size, and η is |Vxx − Vyy|/|Vzz|. In the methods other than HSE06, b and Vzz are from the principal values whose axes lie nearest to HSE06's. An atom's spin is the net spin, in electrons, of all the space that is nearer to it than to any other atom, so a vacancy's is shared among its neighbours. The parts by angular momentum are those within its PAW sphere, which misses much of a diffuse orbital and can take in some of a neighbour's. Places are in Å from the defect's middle. They and the axes are in the Cartesian frame of the primitive cell below. A small v is a vacancy.", "notes": ["The a of Hg is rough here, as it leaves out the core's polarisation. VASP's term for that is 31% of it in HSE06, 28% of it in DD-PBE0, 41% of it in r²SCAN and 71% of it in PBEsol.", "The quadrupole coupling of Al may be somewhat too small, through its PAW file."], "structure_in_HSE06": {"in_words": "One Hg lies on a 6-fold site of Al, with 6 O at 2.06 to 2.17 Å.", "atoms_as_element_x_y_z_spin": ["Hg 0.00 0.00 0.00 0.42", "O 1.89 -0.12 0.82 0.21", "O -1.04 -1.58 0.82 0.21", "O -0.84 1.69 0.82 0.21", "O -1.55 -0.06 -1.51 0.26", "O 0.72 1.37 -1.51 0.26", "O 0.83 -1.31 -1.51 0.26"]}, "spin_on_all_atoms_by_element": {"HSE06": {"Al": -0.02, "Hg": 0.42, "O": 1.6}, "DD-PBE0": {"Al": -0.03, "Hg": 0.43, "O": 1.6}, "r²SCAN": {"Al": -0.02, "Hg": 0.42, "O": 1.6}, "PBEsol": {"Al": 0.0, "Hg": 0.42, "O": 1.58}}, "isotopes": {"¹⁹⁹Hg": {"I": "1/2", "γ/2π_MHz/T": 7.712, "natural_abundance_percent": 16.87, "tests_on_radicals": {"with s-like spin": {"all_electron_a_in_HSE06_MHz": 6331, "VASP's_error_percent": {"HSE06": 7, "r²SCAN": 8, "PBEsol": 13}}, "VASP's_error_in_b_in_HSE06_percent": 9}}, "¹⁷O": {"I": "5/2", "γ/2π_MHz/T": -5.774, "Q_barn": -0.0256, "natural_abundance_percent": 0.038, "tests_on_radicals": {"with s-like spin": {"all_electron_a_in_HSE06_MHz": -275, "VASP's_error_percent": {"HSE06": 3, "r²SCAN": 15, "PBEsol": 6}}, "with pure p spin": {"all_electron_a_in_HSE06_MHz": -58.8, "VASP's_error_percent": {"HSE06": 5, "r²SCAN": 69, "PBEsol": 19}}, "VASP's_error_in_b_in_HSE06_percent": 2}}, "²⁷Al": {"I": "5/2", "γ/2π_MHz/T": 11.103, "Q_barn": 0.1466, "natural_abundance_percent": 100.0, "tests_on_radicals": {"with s-like spin": {"all_electron_a_in_HSE06_MHz": 640, "VASP's_error_percent": {"HSE06": -1, "r²SCAN": -5, "PBEsol": 0}}, "with pure p spin": {"all_electron_a_in_HSE06_MHz": -118, "VASP's_error_percent": {"HSE06": 4, "r²SCAN": 11, "PBEsol": -4}}, "VASP's_error_in_b_in_HSE06_percent": 0}}}, "about_the_shells": "No symmetry was imposed on the runs. The approximate point group has those of the crystal's operations that keep the nearby atoms within 0.07 Å (0.2 Å in a flexible network, if its bonds match), and the main spins and their couplings within 15%, in HSE06 or on a mesh if one was run. Spins and tensors are averaged over it, since the supercell and its k-point often have less symmetry than the defect. Where they split like nuclei by more than that, the group found is too low. A shell is the nuclei of one element that lie about as far from the defect's middle and whose principal values match within about 5% of the largest, by symmetry or by chance. Its values are their mean, and its place, neighbours and axis are those of one of them. Only the defect's own atoms, those with the most spin and the most strongly coupled are given, and none that lies nearly as close to the defect's image in the next cell. The values are for one frozen structure, whose spin can be gathered on fewer atoms than ESR finds. A real centre that hops or tunnels between like distortions shows their average, and one on another of the host's sites may differ.", "approximate_point_group": "C3", "shells": [{"nucleus": "¹⁹⁹Hg", "count": 1, "role": "the defect's own and the one with the most spin in HSE06", "place_Å": "0.00 0.00 0.00", "neighbours": "6 O at 2.06 to 2.17 Å", "spin_on_each_atom": {"HSE06": 0.423, "DD-PBE0": 0.428, "r²SCAN": 0.421, "PBEsol": 0.419}, "spin_in_its_sphere_in_HSE06": {"s": -0.044, "p": -0.041, "d": 0.474}, "isotropic_a_MHz": {"HSE06": -1538, "DD-PBE0": -1755, "r²SCAN": -1104, "PBEsol": -593}, "axial_b_MHz": {"HSE06": -11.4, "DD-PBE0": -11.8, "r²SCAN": -10.7, "PBEsol": -9.95}, "principal_values_in_HSE06_MHz": [-1561, -1526, -1526], "axis_of_b_in_HSE06": "0.00 0.00 1.00"}, {"nucleus": "¹⁷O", "count": 3, "place_Å": "-1.55 -0.06 -1.51", "from_the_nearest_atom_with_the_most_spin_Å": 2.17, "neighbours": "3 Al at 1.87 to 2.03 Å and 1 Hg at 2.17 Å", "spin_on_each_atom": {"HSE06": 0.258, "DD-PBE0": 0.264, "r²SCAN": 0.242, "PBEsol": 0.232}, "spin_in_its_sphere_in_HSE06": {"s": 0.007, "p": 0.231}, "isotropic_a_MHz": {"HSE06": -22.5, "DD-PBE0": -24.6, "r²SCAN": -27.5, "PBEsol": -16.9}, "core's_part_of_a_in_HSE06_MHz": 19.0, "axial_b_MHz": {"HSE06": -22.8, "DD-PBE0": -23.6, "r²SCAN": -21.2, "PBEsol": -19.5}, "principal_values_in_HSE06_MHz": [-68.2, 0.35, 0.21], "axis_of_b_in_HSE06": "0.62 0.20 0.76", "quadrupole_coupling_eQVzz/h_MHz": {"HSE06": -4.87, "DD-PBE0": -5.06, "r²SCAN": -4.39, "PBEsol": -4.15}, "η_in_HSE06": 0.63}, {"nucleus": "¹⁷O", "count": 3, "place_Å": "-0.84 1.69 0.82", "from_the_nearest_atom_with_the_most_spin_Å": 2.06, "neighbours": "3 Al at 1.84 to 1.97 Å and 1 Hg at 2.06 Å", "spin_on_each_atom": {"HSE06": 0.215, "DD-PBE0": 0.216, "r²SCAN": 0.21, "PBEsol": 0.199}, "spin_in_its_sphere_in_HSE06": {"s": 0.006, "p": 0.195}, "isotropic_a_MHz": {"HSE06": -18.4, "DD-PBE0": -20.1, "r²SCAN": -23.5, "PBEsol": -13.7}, "core's_part_of_a_in_HSE06_MHz": 16.1, "axial_b_MHz": {"HSE06": -19.6, "DD-PBE0": -20.0, "r²SCAN": -18.9, "PBEsol": -17.2}, "principal_values_in_HSE06_MHz": [-57.6, 1.18, 1.06], "axis_of_b_in_HSE06": "-0.42 0.89 0.17", "quadrupole_coupling_eQVzz/h_MHz": {"HSE06": -5.83, "DD-PBE0": -5.92, "r²SCAN": -5.56, "PBEsol": -5.33}, "η_in_HSE06": 0.5}, {"nucleus": "¹⁷O", "count": 3, "place_Å": "3.88 -1.40 0.76", "from_the_nearest_atom_with_the_most_spin_Å": 4.2, "neighbours": "4 Al at 1.84 to 2.01 Å", "spin_on_each_atom": {"HSE06": 0.021, "DD-PBE0": 0.019, "r²SCAN": 0.026, "PBEsol": 0.029}, "spin_in_its_sphere_in_HSE06": {"s": 0.001, "p": 0.019}, "isotropic_a_MHz": {"HSE06": -3.17, "DD-PBE0": -3.19, "r²SCAN": -3.97, "PBEsol": -2.97}, "core's_part_of_a_in_HSE06_MHz": 1.54, "axial_b_MHz": {"HSE06": -1.96, "DD-PBE0": -1.8, "r²SCAN": -2.35, "PBEsol": -2.45}, "principal_values_in_HSE06_MHz": [-7.09, -1.26, -1.16], "axis_of_b_in_HSE06": "0.80 -0.56 -0.19", "quadrupole_coupling_eQVzz/h_MHz": {"HSE06": 2.13, "DD-PBE0": 2.13, "r²SCAN": 2.01, "PBEsol": 1.98}, "η_in_HSE06": 0.78}, {"nucleus": "¹⁷O", "count": 3, "place_Å": "-3.11 0.12 -3.57", "from_the_nearest_atom_with_the_most_spin_Å": 4.74, "neighbours": "4 Al at 1.86 to 1.98 Å", "spin_on_each_atom": {"HSE06": 0.023, "DD-PBE0": 0.021, "r²SCAN": 0.029, "PBEsol": 0.033}, "spin_in_its_sphere_in_HSE06": {"s": 0.001, "p": 0.021}, "isotropic_a_MHz": {"HSE06": -2.24, "DD-PBE0": -2.32, "r²SCAN": -3.08, "PBEsol": -1.89}, "core's_part_of_a_in_HSE06_MHz": 1.7, "axial_b_MHz": {"HSE06": -2.14, "DD-PBE0": -1.97, "r²SCAN": -2.58, "PBEsol": -2.76}, "principal_values_in_HSE06_MHz": [-6.51, -0.11, -0.09], "axis_of_b_in_HSE06": "0.57 -0.13 0.81", "quadrupole_coupling_eQVzz/h_MHz": {"HSE06": 2.23, "DD-PBE0": 2.27, "r²SCAN": 2.03, "PBEsol": 1.92}, "η_in_HSE06": 0.54}, {"nucleus": "²⁷Al", "count": 3, "place_Å": "-0.01 2.84 -0.55", "from_the_nearest_atom_with_the_most_spin_Å": 2.9, "neighbours": "6 O at 1.82 to 1.97 Å", "spin_on_each_atom": {"HSE06": -0.004, "DD-PBE0": -0.005, "r²SCAN": -0.004, "PBEsol": -0.003}, "spin_in_its_sphere_in_HSE06": {"s": -0.001, "p": -0.002, "d": -0.001}, "isotropic_a_MHz": {"HSE06": -5.4, "DD-PBE0": -5.62, "r²SCAN": -5.35, "PBEsol": -4.87}, "axial_b_MHz": {"HSE06": 0.29, "DD-PBE0": 0.29, "r²SCAN": 0.28, "PBEsol": 0.26}, "principal_values_in_HSE06_MHz": [-5.95, -5.42, -4.83], "quadrupole_coupling_eQVzz/h_MHz": {"HSE06": -2.97, "DD-PBE0": -3.02, "r²SCAN": -2.8, "PBEsol": -2.8}, "η_in_HSE06": 0.22}, {"nucleus": "²⁷Al", "count": 1, "place_Å": "0.00 0.00 -2.82", "from_the_nearest_atom_with_the_most_spin_Å": 2.82, "neighbours": "6 O at 1.83 to 2.03 Å", "spin_on_each_atom": {"HSE06": -0.006, "DD-PBE0": -0.007, "r²SCAN": -0.005, "PBEsol": -0.004}, "spin_in_its_sphere_in_HSE06": {"s": -0.001, "p": -0.003, "d": -0.001}, "isotropic_a_MHz": {"HSE06": -5.56, "DD-PBE0": -5.79, "r²SCAN": -5.54, "PBEsol": -5.32}, "axial_b_MHz": {"HSE06": 0.23, "DD-PBE0": 0.23, "r²SCAN": 0.24, "PBEsol": 0.23}, "principal_values_in_HSE06_MHz": [-5.79, -5.79, -5.1], "axis_of_b_in_HSE06": "0.00 0.00 1.00", "quadrupole_coupling_eQVzz/h_MHz": {"HSE06": 5.54, "DD-PBE0": 5.62, "r²SCAN": 5.22, "PBEsol": 5.22}, "η_in_HSE06": 0.0}, {"nucleus": "²⁷Al", "count": 3, "place_Å": "-2.45 1.39 1.65", "from_the_nearest_atom_with_the_most_spin_Å": 3.27, "neighbours": "6 O at 1.84 to 1.98 Å", "spin_on_each_atom": {"HSE06": -0.001, "DD-PBE0": -0.001, "r²SCAN": -0.001, "PBEsol": 0.0}, "spin_in_its_sphere_in_HSE06": {"s": -0.001, "p": -0.001}, "isotropic_a_MHz": {"HSE06": -3.41, "DD-PBE0": -3.58, "r²SCAN": -3.41, "PBEsol": -2.71}, "axial_b_MHz": {"HSE06": 0.35, "DD-PBE0": 0.34, "r²SCAN": 0.32, "PBEsol": 0.34}, "principal_values_in_HSE06_MHz": [-3.9, -3.61, -2.72], "axis_of_b_in_HSE06": "0.83 -0.07 -0.55", "quadrupole_coupling_eQVzz/h_MHz": {"HSE06": 2.63, "DD-PBE0": 2.64, "r²SCAN": 2.56, "PBEsol": 2.59}, "η_in_HSE06": 0.66}], "agreement_between_methods": {"about": "Each is against HSE06. The overlap is 1 − Σ|s − s′|/Σ(|s| + |s′|) over all atoms, and is 1 where their spins are the same. The counts and the mean are over the shells above that have a principal value of 5 MHz or more in HSE06, and the mean is of the changes' sizes, in the principal value whose axis lies nearest to that of HSE06's largest.", "DD-PBE0": {"overlap_of_the_atoms'_spins": 0.99, "shells_with_the_same_sign_of_a": "7 of 7", "same_strongest_shell": true, "mean_change_in_the_largest_principal_value_percent": 6}, "r²SCAN": {"overlap_of_the_atoms'_spins": 0.97, "shells_with_the_same_sign_of_a": "7 of 7", "same_strongest_shell": true, "mean_change_in_the_largest_principal_value_percent": 12}, "PBEsol": {"overlap_of_the_atoms'_spins": 0.94, "shells_with_the_same_sign_of_a": "7 of 7", "same_strongest_shell": true, "mean_change_in_the_largest_principal_value_percent": 19}}, "host_crystal": {"space_group": "R-3c", "primitive_cell_Å": ["-4.7596 0.0000 0.0000", "2.3798 -4.1219 0.0000", "-2.3798 1.3740 4.3321"], "supercell_matrix": [[-2, -3, -1], [0, 2, -1], [3, 0, -1]], "nearest_image_Å": 12.7}, "run_times": ["a rough start in PBEsol or PBEsol+U, an HSE06 relaxation, and the couplings in HSE06 and then in the three other methods, in VASP (190 atoms): 6,506 s on 16 vCPUs (AMD EPYC)."]}